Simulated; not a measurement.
{"formula": "Li2Ag3OsO6", "space_group": "C2/m", "property": "a calculation that gave no result", "of": {"calculation": "magnetocrystalline anisotropy", "settings": {"functional": "r2SCAN", "self-consistent": false}}, "method": {"name": "magnetocrystalline anisotropy, for the crystal as relaxed in r²SCAN", "program": "dft"}, "notes": ["The remaining notes are on the crystal's structure and ground state.", "The ground state's two gaps alone don't show whether spin–orbit coupling has inverted the bands.", "The magnetic orders were compared without spin–orbit coupling, which is strong on Os, and can change which is lowest.", "r²SCAN can choose the wrong magnetic order, or give one to a crystal that really has none."], "caution": "The crystal's structure or ground state is in some doubt; see the notes after the results.", "structure": {"cell": {"a": 5.18, "b": 8.905, "c": 6.464, "beta": 105.74}, "sites": [["Li", "4g", 0, 0.1666, 0], ["Ag", "2c", 0, 0, 0.5], ["Ag", "4h", 0, 0.3351, 0.5], ["Os", "2b", 0, 0.5, 0], ["O", "4i", 0.1417, 0, 0.832], ["O", "8j", 0.0937, 0.3478, 0.8322]], "relaxed_in": "r²SCAN", "starting_structure": "a calculated one from the Alexandria database"}, "ground_state": {"method": "r²SCAN", "program": "dft", "energy_above_hull_meV_per_atom": 0, "magnetic_order": "antiferromagnetic"}, "notes_on_the_results": {"notes": ["The anisotropy is not settled, since second variation couldn't be solved, and self-consistent runs alone aren't made for an order of so low a symmetry. The finest k-mesh has 54 points, with a smearing of 0.05 eV.", "The remaining notes are on the crystal's structure and ground state.", "Without a U, the gap in r²SCAN of a compound with moments on an open d shell can be several times too narrow."]}, "run_times": {"this_calculation": ["r²SCAN single point with force-theorem magnetic anisotropy, stopped by an error (24 atoms, 54 k-points, spin-polarised): 23 s on 16 vCPUs (AMD EPYC).", "r²SCAN single point (24 atoms, 54 k-points, spin-polarised): 12 s on 16 vCPUs (AMD EPYC).", "pymatgen, Ewald sums of magnetic dipoles: 1 s on 4 vCPUs (AMD EPYC).", "Together these used 9.4 vCPU-minutes."]}}